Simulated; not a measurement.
{"formula": "Rb3SeI", "space_group": "Pnma", "property": "electric field gradients and quadrupole couplings", "method": {"name": "r²SCAN+rVV10", "program": "dft", "known_error": "In our tests on 74 crystals, 83 quadrupole couplings of various elements lay typically 10% from the measured ones, and within 25% four times in five, though small ones can be far off."}, "notes": ["The gradients are for atoms at rest. Vzz is the tensor's principal value of largest size. A coupling is the size of eQVzz/h, for the isotope's tabulated quadrupole moment Q (Stone, IAEA, INDC(NDS)-0833, 2021). A site's number counts its element's sites in the structure's order.", "Spin–orbit coupling is left out, which can move the gradients at and beside I. In our tests it moved some heavy elements' by next to nothing, and Bi's in Bi₂Se₃ by over half.", "The remaining notes are on the crystal's structure and ground state.", "The gap in r²SCAN+rVV10 is typically 20 to 30% too narrow, by our tests."], "caution": "Some of these results are doubtful; see the notes after them.", "structure": {"cell": {"a": 8.876, "b": 5.222, "c": 19.028}, "sites": [["Rb", "4c", 0.015, 0.25, 0.092], ["Rb", "4c", 0.144, 0.25, 0.7084], ["Rb", "4c", 0.3697, 0.25, 0.9549], ["Se", "4c", 0.2658, 0.25, 0.5476], ["I", "4c", 0.1483, 0.25, 0.3006]], "relaxed_in": "r²SCAN+rVV10", "starting_structure": "a calculated one from the Alexandria database"}, "values": {"sites": {"Rb1": {"Vzz_1e21_V_per_m2": 2.92, "asymmetry": 0.26, "isotope": "87Rb", "quadrupole_coupling_size_MHz": 9.43, "highest_NQR_line_MHz": 4.77}, "Rb2": {"Vzz_1e21_V_per_m2": 2.47, "asymmetry": 0.59, "isotope": "87Rb", "quadrupole_coupling_size_MHz": 7.99, "highest_NQR_line_MHz": 4.22}, "Rb3": {"Vzz_1e21_V_per_m2": 5.39, "asymmetry": 0.27, "isotope": "87Rb", "quadrupole_coupling_size_MHz": 17.4, "highest_NQR_line_MHz": 8.8}, "Se": {"Vzz_1e21_V_per_m2": 2.77, "asymmetry": 0.5}, "I": {"Vzz_1e21_V_per_m2": 4.54, "asymmetry": 0.85, "Vzz_axis": "along b", "isotope": "127I", "quadrupole_coupling_size_MHz": 75.6, "highest_NQR_line_MHz": 20.5}}}, "ground_state": {"method": "r²SCAN+rVV10", "program": "dft", "energy_above_hull_meV_per_atom": 30, "magnetic_order": "none"}, "notes_on_the_results": {"notes": ["By Löwdin's projections, I's p orbital along the axis of Vzz holds 1.90 electrons, and the two across it 1.91 each on average. These counts move charge from anions to cations, so they compare only between sites with like neighbours, and to about 0.03 electron. In our tests an imbalance of under 0.2 electron followed the gradient poorly.", "Where the asymmetry is near 1, Vzz's sign and axis say little."]}, "run_times": {"this_property": ["r²SCAN+rVV10 single point with electric field gradients (20 atoms, 48 k-points): 23 s on 16 vCPUs (Intel Xeon).", "r²SCAN+rVV10 single point (20 atoms, 48 k-points): 29 s on 16 vCPUs (Intel Xeon).", "Together these used 14 vCPU-minutes."]}}